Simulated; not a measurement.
{"formula": "LaCuTe2", "space_group": "P2/m", "property": "Bader charges", "method": {"name": "r²SCAN+rVV10, with Bader's analysis of the density", "program": "our DFT code", "known_error": "In our tests on over 100 crystals, our DFT code's and VASP's mean charges of an element differed by 0.01 e in the median, and by about 0.3 e at most, in perchlorates, where our DFT code's match a calculation with all the electrons."}, "notes": ["A Bader charge is not an oxidation state: in a salt it's usually smaller, and in an alloy it also counts how the atoms share the space.", "Our own script averages the atoms' charges, and gives any maximum of the density on a bond between two like atoms of a non-metal or metalloid to those atoms.", "The values leave out spin–orbit coupling.", "The remaining notes are on the crystal's structure and ground state.", "r²SCAN+rVV10 puts Cu's and Ag's filled d levels too high, so such a compound's gap is typically 0.6 to 1.1 eV too narrow, and can close.", "With spin–orbit coupling a gap in r²SCAN+rVV10 is usually too narrow, so it needn't be nearer the real one than the gap without."], "values": {"mean_charges_e": {"La": 1.67, "Cu": 0.18, "Te": -0.93}, "mean_basin_volumes_Å3": {"La": 23.0, "Cu": 16.5, "Te": 40.6}}, "structure": {"cell": {"a": 7.013, "b": 4.446, "c": 7.75, "beta": 90.03}, "sites": [["La", "1a", 0, 0, 0], ["La", "1f", 0, 0.5, 0.5], ["Cu", "2m", 0.346, 0, 0.666], ["Te", "2m", 0.2736, 0, 0.3337], ["Te", "2n", 0.2735, 0.5, 0.8329]], "relaxed_in": "r²SCAN+rVV10", "starting_structure": "a calculated one from the Alexandria database"}, "ground_state": {"method": "r²SCAN+rVV10", "program": "our DFT code", "energy_above_hull_meV_per_atom": 102, "magnetic_order": "none"}, "notes_on_the_results": {"notes": ["The remaining notes are on the crystal's structure and ground state.", "Another structure of this formula, one built by analogy with a form of LaCuSe₂, in space group P2_1/c, lies 57 meV per atom below the crystal."]}, "run_times": {"this_property": ["Our DFT code, r²SCAN+rVV10 single point with Bader charges (8 atoms, 168 k-points): 63 s on 4 vCPUs (Intel Xeon)."]}}